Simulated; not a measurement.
{"material": "amorphous SiO₂/largely crystalline HfO₂ with an oxide layer of 50% Ag and 50% Sn", "family": "dipole layers between amorphous silica and largely crystalline hafnia", "design": {"dopant": "Ag", "codopant": "Sn", "share": 50}, "added_cations_1e14_per_cm2": {"Ag": 3.63, "Sn": 3.63}, "method": "Learned potentials made this structure. NEP89 quenched the two films, and PET-MAD relaxed them, and then, with every mass set to 25 u, melted the middle of the stack at 5000 K, held it at 3200 K for 4.5 ps, cooled it to 1400 K in 9 ps and then to 100 K, and relaxed it. r²SCAN at 500 eV (PAW, Γ point, dipole correction) then relaxed it for up to 12 steps, towards 0.12 eV/Å. Atoms tagged 0 stayed where the potentials put them, and those tagged 2 moved as one body. The undoped stacks' and crystalline oxides' values were calculated beforehand in the DFT code, with the same PAW files. A threshold shift is the vacuum step of a blank, which is the same stack with a layer of HfO₂, less this stack's.", "check_against_measurements": "This method missed its check: for six elements, differences between mean shifts were 0.32 V off, where 0.25 was allowed and predicting no change gives 0.44. That supports a large change's direction, and not its size. The other quantities are unchecked. No measured shift was compared for Ag. No measured shift was compared for Sn.", "limits": "There is no silicon channel, gate metal or fixed charge, and the layer was put at the interface by hand. The potentials have no explicit long-range electrostatics. PET-MAD's energies favour large dipoles more than r²SCAN's do, so it probably exaggerates differences between layers. The slab's free faces can set its gap. The melt's height is fixed by an assumed volume for each oxide, which the added thickness mostly repeats.", "note": "This is one small glass. Its step scatters from glass to glass by 0.6 to 1.2 V, depending on the layer, so only the mean of many is a prediction. A state's shares are as the DFT code divides it among the atoms, and another division would give other shares.", "zero_of_the_shifts": "The blank only adds HfO₂ to HfO₂, which should shift nothing, yet its vacuum step lies 0.26 ± 0.05 V from that of the stack with no layer, for an unknown cause. So the zero of these shifts is unsure by about that much, and those from the blank were mostly more negative than the measured ones.", "threshold_shift_of_all_cells_V": {"mean": -0.548, "standard_error": 0.089, "cells": 108, "mean_from_the_stack_with_no_layer": -0.274}, "r2SCAN": {"vacuum_step_hafnia_less_silica_eV": -0.913, "slab_gap_eV": 2.051, "highest_filled_state_shares": {"O": 0.47, "Si": 0.0, "Hf": 0.02, "Sn": 0.0, "Ag": 0.5}, "lowest_empty_state_shares": {"O": 0.51, "Si": 0.01, "Hf": 0.04, "Sn": 0.23, "Ag": 0.21}, "threshold_shift_V": -0.316, "largest_force_left_eV_per_angstrom": 0.093, "dopants": {"Ag": {"effective_coordination_number": 2.76, "oxygen_bond_angstrom": 2.252, "share_of_its_oxygens_on_Si": 0.22, "share_of_its_oxygens_on_Hf": 0.78}, "Sn": {"effective_coordination_number": 4.84, "oxygen_bond_angstrom": 2.019, "share_of_its_oxygens_on_Si": 0.25, "share_of_its_oxygens_on_Hf": 0.62}}, "Si_O_Si_bridges": 45, "oxygens_on_one_Si": 5, "O_O_bonds": 0}, "structure_from_the_learned_potentials": {"cell_angstrom": [10.5, 10.5, 29.0], "elements": "O Si O O Si Si O O O O O Si O Si O Si O O Si O O O O Si Si O Si O Si O Si O O O Si Si O O Si O O O Si O Si O Si Si Si O O O Si Si O O O Si O O O O O O O Si O O O O O O O O O Hf Hf O O O O O O O O Hf O O O O O O O Hf O O O O O O Hf Hf O O O O Hf O Hf Hf O O O Hf Hf O O O O Hf O O O Hf O Hf O O O Hf Hf Hf O Hf O Hf O Hf Hf Hf Hf O O Hf O O O Sn O Ag O Ag O Sn O O O O Sn Sn Ag Ag", "tags": "100000110010011000101101101111001010101110010001001100001110001000001010212211122222122112221212211112211111122111121221112122222222221111221111111111111111111111", "positions_angstrom": [[8.476, 9.332, 9.637], [5.124, 1.172, 6.236], [5.323, 3.706, 8.574], [8.865, 1.651, 5.938], [7.66, 2.62, 6.457], [10.136, 1.412, 6.908], [8.047, 1.403, 12.213], [3.668, 0.362, 10.64], [8.237, 4.099, 6.205], [4.528, 6.225, 8.58], [10.053, 8.483, 12.046], [8.641, 9.618, 8.065], [7.549, 8.554, 5.214], [3.823, 1.168, 12.087], [5.389, 1.171, 12.537], [0.167, 6.698, 8.6], [8.772, 8.165, 7.363], [3.753, 8.69, 9.04], [2.831, 9.982, 9.527], [9.89, 0.076, 7.787], [9.944, 3.034, 12.89], [2.952, 0.804, 13.362], [0.75, 8.021, 7.803], [9.569, 7.032, 11.546], [0.786, 9.532, 11.953], [2.434, 0.303, 8.099], [7.358, 8.575, 10.568], [7.976, 7.294, 11.354], [2.388, 3.568, 10.879], [3.262, 4.491, 9.934], [5.025, 7.752, 8.624], [9.002, 6.321, 5.395], [6.317, 1.667, 10.224], [10.246, 2.674, 7.937], [9.485, 1.482, 12.941], [6.013, 2.256, 8.77], [0.081, 0.499, 12.272], [3.163, 4.462, 7.176], [10.44, 3.146, 9.441], [9.201, 1.137, 14.547], [6.764, 9.756, 11.48], [3.552, 1.296, 5.855], [1.809, 5.321, 6.874], [8.256, 8.962, 19.371], [9.44, 5.14, 6.423], [1.423, 5.681, 8.427], [2.34, 0.419, 6.489], [0.243, 4.451, 12.836], [8.935, 7.883, 5.755], [7.305, 10.165, 7.341], [1.505, 9.567, 10.454], [3.199, 4.811, 19.47], [4.047, 4.688, 8.568], [1.264, 8.144, 6.254], [5.156, 1.198, 7.873], [0.493, 4.634, 6.154], [6.194, 7.939, 9.684], [6.658, 0.87, 11.596], [9.449, 3.908, 10.298], [9.471, 5.82, 7.901], [0.996, 1.225, 6.084], [10.416, 8.448, 5.35], [9.829, 5.792, 12.577], [2.024, 6.709, 6.008], [6.22, 2.295, 5.745], [6.49, 9.203, 6.293], [7.465, 2.416, 8.061], [5.609, 8.139, 7.148], [10.334, 6.87, 10.133], [2.268, 9.375, 5.967], [1.389, 2.656, 9.94], [5.518, 10.246, 5.558], [4.428, 5.039, 23.736], [2.954, 2.75, 16.4], [6.912, 10.288, 21.969], [8.387, 3.288, 23.356], [9.084, 6.993, 19.676], [5.374, 8.558, 20.138], [0.318, 4.939, 20.199], [1.662, 3.285, 21.97], [4.43, 8.537, 23.733], [6.909, 3.289, 21.973], [9.635, 3.297, 21.768], [4.43, 1.538, 23.733], [7.352, 6.915, 18.489], [5.797, 5.039, 22.263], [4.388, 10.29, 21.776], [5.776, 3.175, 18.126], [1.589, 5.537, 16.667], [1.662, 6.785, 21.972], [1.988, 1.533, 23.783], [9.682, 1.54, 23.722], [8.008, 0.139, 17.145], [0.549, 5.036, 22.255], [1.692, 8.978, 13.156], [7.242, 8.539, 23.784], [1.987, 5.033, 23.785], [0.348, 1.567, 20.203], [2.556, 10.013, 18.504], [5.59, 1.499, 20.145], [1.308, 8.49, 17.859], [0.552, 8.534, 22.253], [4.384, 6.79, 21.778], [5.685, 5.063, 20.084], [10.453, 6.799, 18.265], [0.16, 0.279, 17.976], [7.016, 1.578, 18.422], [3.253, 1.795, 19.134], [4.446, 7.51, 16.028], [0.552, 1.534, 22.252], [7.243, 1.537, 23.783], [8.339, 3.083, 17.93], [3.942, 5.71, 14.905], [9.667, 10.385, 19.751], [4.477, 3.303, 19.681], [1.988, 8.536, 23.784], [8.326, 1.465, 19.882], [6.911, 6.788, 21.974], [1.665, 10.286, 21.967], [1.479, 5.314, 18.638], [10.237, 8.644, 16.332], [0.929, 4.522, 14.306], [9.681, 5.04, 23.729], [9.644, 3.219, 19.597], [9.682, 8.537, 23.724], [8.388, 6.786, 23.357], [4.382, 3.294, 21.778], [9.635, 6.789, 21.768], [7.24, 5.038, 23.786], [3.133, 3.284, 23.362], [8.388, 10.287, 23.354], [5.8, 1.538, 22.262], [9.638, 10.289, 21.768], [3.135, 10.284, 23.359], [0.262, 8.639, 20.047], [6.977, 4.913, 18.105], [2.462, 8.302, 16.227], [4.471, 6.708, 19.349], [3.134, 6.784, 23.362], [5.8, 8.539, 22.261], [4.294, 10.3, 19.52], [8.428, 4.995, 19.584], [7.729, 5.004, 16.158], [6.73, 8.794, 17.869], [1.366, 0.5, 15.815], [5.655, 0.074, 18.082], [4.396, 8.994, 14.722], [2.626, 9.814, 14.664], [5.086, 5.829, 17.613], [9.923, 5.202, 16.171], [3.399, 2.7, 11.744], [5.964, 5.052, 15.021], [1.466, 4.505, 11.79], [2.561, 4.396, 15.434], [0.728, 3.276, 18.195], [6.468, 7.999, 16.067], [2.503, 7.154, 18.878], [4.685, 8.282, 17.908], [9.8, 0.034, 16.129], [1.854, 1.563, 17.704], [8.53, 7.474, 15.604], [8.315, 3.009, 15.425]]}, "structure_after_r2SCAN": {"cell_angstrom": [10.5, 10.5, 29.0], "elements": "O Si O O Si Si O O O O O Si O Si O Si O O Si O O O O Si Si O Si O Si O Si O O O Si Si O O Si O O O Si O Si O Si Si Si O O O Si Si O O O Si O O O O O O O Si O O O O O O O O O Hf Hf O O O O O O O O Hf O O O O O O O Hf O O O O O O Hf Hf O O O O Hf O Hf Hf O O O Hf Hf O O O O Hf O O O Hf O Hf O O O Hf Hf Hf O Hf O Hf O Hf Hf Hf Hf O O Hf O O O Sn O Ag O Ag O Sn O O O O Sn Sn Ag Ag", "tags": "100000110010011000101101101111001010101110010001001100001110001000001010212211122222122112221212211112211111122111121221112122222222221111221111111111111111111111", "positions_angstrom": [[8.454, 9.357, 9.635], [5.124, 1.172, 6.236], [5.323, 3.706, 8.574], [8.865, 1.651, 5.938], [7.66, 2.62, 6.457], [10.136, 1.412, 6.908], [8.068, 1.496, 12.164], [3.716, 0.417, 10.579], [8.237, 4.099, 6.205], [4.528, 6.225, 8.58], [10.025, 8.615, 11.972], [8.641, 9.618, 8.065], [7.549, 8.554, 5.214], [3.858, 1.238, 12.012], [5.406, 1.245, 12.518], [0.167, 6.698, 8.6], [8.772, 8.165, 7.363], [3.753, 8.69, 9.04], [2.859, 10.002, 9.513], [9.89, 0.076, 7.787], [9.96, 3.188, 12.78], [2.923, 0.891, 13.237], [0.75, 8.021, 7.803], [9.582, 7.134, 11.533], [0.78, 9.645, 11.908], [2.434, 0.303, 8.099], [7.342, 8.614, 10.578], [7.98, 7.345, 11.37], [2.384, 3.618, 10.863], [3.242, 4.531, 9.908], [5.025, 7.752, 8.624], [9.002, 6.321, 5.395], [6.333, 1.662, 10.207], [10.246, 2.674, 7.937], [9.525, 1.632, 12.838], [6.013, 2.256, 8.77], [0.098, 0.636, 12.152], [3.163, 4.462, 7.176], [10.418, 3.172, 9.435], [9.298, 1.353, 14.444], [6.779, 9.796, 11.507], [3.552, 1.296, 5.855], [1.809, 5.321, 6.874], [8.38, 9.273, 19.164], [9.44, 5.14, 6.423], [1.423, 5.681, 8.427], [2.34, 0.419, 6.489], [0.299, 4.574, 12.806], [8.935, 7.883, 5.755], [7.305, 10.165, 7.341], [1.534, 9.625, 10.434], [3.337, 5.144, 19.287], [4.047, 4.688, 8.568], [1.264, 8.144, 6.254], [5.156, 1.198, 7.873], [0.493, 4.634, 6.154], [6.179, 7.962, 9.701], [6.68, 0.911, 11.599], [9.41, 3.98, 10.223], [9.471, 5.82, 7.901], [0.996, 1.225, 6.084], [10.416, 8.448, 5.35], [9.895, 5.924, 12.581], [2.024, 6.709, 6.008], [6.22, 2.295, 5.745], [6.49, 9.203, 6.293], [7.465, 2.416, 8.061], [5.609, 8.139, 7.148], [10.328, 6.914, 10.124], [2.268, 9.375, 5.967], [1.36, 2.696, 9.967], [5.518, 10.246, 5.558], [4.542, 5.387, 23.525], [3.09, 2.943, 16.218], [7.026, 10.635, 21.758], [8.501, 3.636, 23.145], [9.208, 7.302, 19.457], [5.484, 8.912, 19.924], [0.431, 5.265, 19.989], [1.776, 3.632, 21.759], [4.544, 8.884, 23.522], [7.023, 3.637, 21.762], [9.748, 3.644, 21.557], [4.544, 1.886, 23.522], [7.467, 7.238, 18.288], [5.911, 5.387, 22.052], [4.501, 10.638, 21.565], [5.905, 3.506, 17.913], [1.829, 5.816, 16.488], [1.776, 7.132, 21.761], [2.102, 1.88, 23.572], [9.796, 1.888, 23.511], [8.112, 0.426, 16.965], [0.662, 5.383, 22.044], [1.623, 9.08, 13.144], [7.356, 8.887, 23.573], [2.101, 5.38, 23.574], [0.463, 1.9, 19.999], [2.675, 10.365, 18.304], [5.718, 1.84, 19.932], [1.436, 8.794, 17.721], [0.666, 8.882, 22.042], [4.497, 7.138, 21.567], [5.816, 5.4, 19.87], [10.598, 7.089, 18.067], [0.231, 0.682, 17.808], [7.121, 1.899, 18.206], [3.379, 2.134, 18.953], [4.597, 7.706, 15.843], [0.666, 1.882, 22.041], [7.356, 1.885, 23.572], [8.472, 3.395, 17.702], [4.104, 5.879, 14.69], [9.752, 10.715, 19.558], [4.615, 3.648, 19.477], [2.102, 8.884, 23.573], [8.432, 1.802, 19.665], [7.025, 7.135, 21.763], [1.778, 10.633, 21.756], [1.624, 5.625, 18.453], [10.339, 8.919, 16.23], [1.022, 4.587, 14.252], [9.794, 5.388, 23.518], [9.768, 3.547, 19.376], [9.796, 8.884, 23.513], [8.502, 7.134, 23.146], [4.496, 3.641, 21.567], [9.749, 7.137, 21.557], [7.354, 5.385, 23.575], [3.247, 3.632, 23.151], [8.502, 10.634, 23.143], [5.913, 1.885, 22.051], [9.752, 10.636, 21.557], [3.248, 10.632, 23.148], [0.392, 8.985, 19.817], [7.102, 5.246, 17.877], [2.597, 8.513, 16.101], [4.598, 7.044, 19.159], [3.248, 7.132, 23.151], [5.914, 8.886, 22.05], [4.417, 10.661, 19.338], [8.545, 5.313, 19.362], [7.893, 5.387, 15.97], [6.84, 9.112, 17.658], [1.491, 0.691, 15.697], [5.756, 0.393, 17.884], [4.464, 9.132, 14.467], [2.685, 9.932, 14.557], [5.193, 6.122, 17.396], [10.103, 5.574, 15.986], [3.444, 2.773, 11.685], [6.16, 5.29, 14.757], [1.498, 4.613, 11.739], [2.729, 4.6, 15.283], [0.865, 3.592, 17.987], [6.583, 8.294, 15.865], [2.629, 7.478, 18.725], [4.816, 8.561, 17.687], [9.919, 0.3, 15.999], [1.968, 1.85, 17.55], [8.639, 7.791, 15.379], [8.519, 3.321, 15.307]]}, "run_times": ["melt and quench of 2 cells with the learned potential PET-MAD, 64 runs (162 atoms): 2,588 to 4,811 s each on 4 vCPUs (AMD EPYC, Intel Xeon).", "r²SCAN relaxation, 127 runs (162 atoms): 123 to 1,212 s each on 16 vCPUs (AMD EPYC, Intel Xeon).", "HSE06 single point, 3 runs (162 atoms): 427 to 565 s each on 16 vCPUs (AMD EPYC)."]}